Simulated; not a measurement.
{"stack_from_the_bottom_up": "NiSi(010) | one sheet of graphene | NiSi(010)", "subject": "The electrical resistance and the adhesion of a thin crystalline layer between two conductors, as at the floor of a via in a chip's wiring.", "series": ["Conductors on both sides of one sheet of graphene (what changes is the conductor, and with it the match of the lattices)", "Liners between two crystals of NiSi(010) (what changes is the liner, which is one sheet, a film of about 1 nm, or a few such films)"], "method": {"structure": "Plane-wave PAW r²SCAN+rVV10 in our DFT code, at 0 K, with a smooth cutoff centred on 480 eV and no spin–orbit coupling. The slab has 192 atoms and 84 Å², with vacuum beyond it and a dipole correction. Its crystals share one plane lattice, at which each bulk was relaxed along the normal. Each lead's outer planes keep that bulk's spacing, and the upper ones move as one block. The rest was relaxed with 10 k-points in the plane and 0.2 eV of Gaussian smearing, without spin.", "search": "The learned potentials PET-MAD-XS and PET-MAD proposed forms, in 1,890 relaxations and short anneals. Those varied each crystal's translation and twin, and the number of each lead's atoms at its face (by whole formula units), which come from or go to its bulk. The first, independent searches ended 0.14 and 0.16 J/m² over PET-MAD's lowest, and others went on from their forms, so a lower one may well exist. r²SCAN+rVV10 relaxed 7 forms, and the lowest that kept both leads' crystals whole is given. The faces, their terminations and orientation, and the repeat were chosen, and not searched. The interfaces were kept sharp, so mixing and reaction weren't tried.", "resistance": "Landauer transmission at zero bias between two semi-infinite perfect crystals, from plane-wave PAW DFT in our DFT code, in r²SCAN, PBEsol and LAK (the meta-GGA of Lebeda, Aschebrock and Kümmel), all on one structure. The junction's potential comes from a slab of 336 atoms, with about 15 Å or more of each crystal, k-points that span 38 Å or more, a Gaussian smearing of 0.1 eV and no search for lower electronic states. Each crystal's potential comes from a bulk run of its own. The plane waves fade out smoothly around 480 eV in r²SCAN, 390 eV in PBEsol and 570 eV in LAK. The conductance per area, G, is averaged over the electrons' energies at 300 K, with the atoms at rest, and is summed over 56 inequivalent k-points in r²SCAN, on a fixed mesh of 18×6. With G₁ and G₂ the perfect crystals' ballistic conductances, the specific resistance is 1/G − (1/G₁ + 1/G₂)/2, a formula that takes the arriving electrons' directions to be randomised. 1 fΩ m² is 10⁻¹⁵ Ω m².", "adhesion": "The work of adhesion parts two materials. A bare lead is left with a perfect, pure face, for which any atoms come from or go to its bulk, and a film stays on its other side. The stack has the same layers from both ends, so only its upper side was parted. Each half keeps the stack's plane lattice, and was shaken and relaxed by r²SCAN+rVV10, with no search for reconstructions. The energies are single points with 22 k-points and 0.15 eV of smearing, extrapolated to none, each with a search for lower electronic states, which tries other magnetic orders in r²SCAN+rVV10 only. rev-vdW-DF2 and vdW-DF-cx use r²SCAN+rVV10's structures, scaled evenly to their own mean volume of the two leads."}, "checks_and_errors": {"resistance": "This method missed its lab check. On sharp joins of 27 pairs of elemental metals, the main method differed from the resistances measured in cold, mostly sputtered multilayers by a factor of 1.8 on average, with 16 too high, and several off by over threefold. A magnet counted by a quarter of the sum of its two spins' resistances. Without the 4 pairs that mix most in those samples the mean factor was 1.6. Where two pairs' measurements differ by over 75%, it ordered them rightly 83% of the time. Through a layer of h-BN it was many orders of magnitude under the one measurement, whose transferred sheet may not have been in clean contact. We found no usable measurement for a conducting liner, a residue or a compound's join. As a second code, SIESTA with TBtrans repeated 88 of our smaller junctions in PBEsol, on the same structures and by the same formula. Of those, 53 had a liner or residue, and 81 were drawn at random. It gave no result on 2 more. It hadn't finished 2 more. Our DFT code's whole resistance differed from SIESTA's by a median 1.9%, and by at most 17%.", "adhesion": "Works of adhesion missed our lab check, on 12 similar pairs, nearly all with Cu. Clean cells at 0 K differed from the measurements, most of which were made hot, by 99% of their size on average (10 too high).", "our_tests_of_these_stacks": "In 12 stacks, longer leads with refined k-points moved the resistance by under 4%, but by 9% through graphene. In eight, denser k-points moved the work by under 1%. Relaxing 4 Å more of each lead moved the work by up to 3%, and the resistance by up to 4% in six joins and by 5, 9 and 21% through three crystalline films. In 11 such stacks drawn at random, a search of twice the effort from another seed found a form over 0.01 J/m² lower once, by 0.08 J/m². The match matters more: Mo(001) | TiN(001) | Mo(001) had about three times the resistance and twice the adhesion with Mo[100] along TiN[110], atom for atom, as with their cube axes aligned, at 8:9 cells. ", "limits": "The film has no vacancies or grain boundaries, and its atoms are at rest, so it lacks a real film's own resistivity, and its resistance needn't rise with its thickness. A real liner is often amorphous, off its formula or oxidised. A small repeat has no widely spaced misfit dislocations, and fixes the crystals' orientation and strain."}, "layers_in_r²SCAN+rVV10": {"lower NiSi": {"crystal": "MnP type", "axes_of_its_indices_A": [5.1, 3.3, 5.6], "surface_cells": 3, "principal_strains_in_the_plane_percent": [1.1, -1.9], "strain_along_the_normal_percent": 0.7}, "graphene": {"crystal": "graphene", "surface_cells": 16, "principal_strains_in_the_plane_percent": [1.9, -1.1], "height_from_its_lowest_atom_to_its_highest_A": 0.69, "mean_and_largest_distance_of_an_atom_from_its_crystal's_site_A": [0.16, 0.43], "least_angle_between_its_closest_rows_(zigzag_in_the_sheet)_and_those_of_the_crystal_below_deg": 10}, "upper NiSi": {"crystal": "MnP type", "axes_of_its_indices_A": [5.1, 3.3, 5.6], "surface_cells": 3, "principal_strains_in_the_plane_percent": [1.1, -1.9], "strain_along_the_normal_percent": 0.7, "least_angle_between_its_closest_rows_(zigzag_in_the_sheet)_and_those_of_the_crystal_below_deg": 10}, "atoms_added_to_the_lower_and_the_upper_lead's_perfect_face": [-4, -4]}, "resistance": {"by_method": {"r²SCAN": {"specific_resistance_fOhm_m2": 4.69, "conductance_per_fOhm_m2": 0.1545, "perfect_crystal's_ballistic_conductance_per_fOhm_m2": 0.562, "percent_of_channels_reflected": 72.5, "change_in_the_resistance_on_every_other_k_point_percent": 0.4}, "PBEsol": {"specific_resistance_fOhm_m2": 4.2, "conductance_per_fOhm_m2": 0.168, "perfect_crystal's_ballistic_conductance_per_fOhm_m2": 0.569, "percent_of_channels_reflected": 70.5, "change_in_the_resistance_on_every_other_k_point_percent": -0.7}, "LAK": {"specific_resistance_fOhm_m2": 5.11, "conductance_per_fOhm_m2": 0.1447, "perfect_crystal's_ballistic_conductance_per_fOhm_m2": 0.556, "percent_of_channels_reflected": 74.0, "change_in_the_resistance_on_every_other_k_point_percent": 0.5}}, "range_across_methods_as_percent_of_their_mean": 19.6, "what_it_adds_to_a_via_of_10_by_10_nm_in_r²SCAN_ohm": 46.9}, "adhesion": {"graphene | upper NiSi": {"work_of_adhesion_J_m2": {"r²SCAN+rVV10": 0.45, "rev-vdW-DF2": 0.35, "vdW-DF-cx": 0.57}, "work_functions_of_the_parted_faces_in_r²SCAN+rVV10_eV": {"lower half": 4.13, "upper half": 4.93}}}, "with_copper_for_comparison": {"Cu(111) | one sheet of graphene | Cu(111)": {"specific_resistance_fOhm_m2": {"r²SCAN": 21.9, "PBEsol": 17.9, "LAK": 26.0}, "work_of_adhesion_J_m2": {"r²SCAN+rVV10": 0.52, "rev-vdW-DF2": 0.4, "vdW-DF-cx": 0.48}}}, "bonds_and_charges_in_r²SCAN+rVV10": {"lower NiSi | graphene": {"spacing_of_the_two_first_layers_A": 2.32, "their_ranges_of_heights_A": [0.26, 0.69], "pairs_of_the_two_materials": {"Si-C": {"shortest_A": 2.02, "within_2.24_A": {"per_nm2": 4.7, "mean_A": 2.07}}, "Ni-C": {"shortest_A": 2.32, "within_2.47_A": {"per_nm2": 2.4, "mean_A": 2.32}}}, "atoms_at_the_interface": {"lower NiSi": {"Ni": {"atoms": 4, "mean_bader_charge_e": -0.32}, "Si": {"atoms": 4, "mean_bader_charge_e": 0.78}}, "graphene": {"C": {"atoms": 32, "mean_bader_charge_e": -0.14}}}}, "graphene | upper NiSi": {"spacing_of_the_two_first_layers_A": 2.45, "their_ranges_of_heights_A": [0.69, 0.29], "pairs_of_the_two_materials": {"C-Si": {"shortest_A": 2.0, "within_2.24_A": {"per_nm2": 4.7, "mean_A": 2.02}}, "C-Ni": {"shortest_A": 2.37, "within_2.47_A": {"per_nm2": 2.4, "mean_A": 2.38}}}, "atoms_at_the_interface": {"graphene": {"C": {"atoms": 32, "mean_bader_charge_e": -0.14}}, "upper NiSi": {"Ni": {"atoms": 4, "mean_bader_charge_e": -0.37}, "Si": {"atoms": 4, "mean_bader_charge_e": 0.85}}}}, "the leads' deeper relaxed planes": {"lower NiSi": {"Ni": {"atoms": 18, "mean_bader_charge_e": -0.51}, "Si": {"atoms": 18, "mean_bader_charge_e": 0.53}}, "upper NiSi": {"Ni": {"atoms": 18, "mean_bader_charge_e": -0.51}, "Si": {"atoms": 18, "mean_bader_charge_e": 0.53}}}, "net_bader_charge_e_per_nm2": {"lower NiSi": 2.6, "graphene": -5.4, "upper NiSi": 2.8}}, "notes": ["In r²SCAN, PBEsol and LAK: a crystal's potential in the slab strays from its bulk's by over 0.15 eV somewhere, so the slab may be too short."], "structure": {"about": "The relaxed slab. Its first 36 atoms and its next 36 are perfect crystal, which the lower and the upper lead continue.", "cell_A": [[5.0044, 0.0, 0.0], [0.0, 16.8285, 0.0], [0.0, 0.0, 41.0]], "atoms_A": [["Si", 2.492, 2.119, 9.864], ["Si", 2.492, 7.729, 9.864], ["Si", 2.492, 13.338, 9.864], ["Si", 4.994, 0.262, 9.864], ["Si", 4.994, 5.872, 9.864], ["Si", 4.994, 11.481, 9.864], ["Ni", 1.64, 15.552, 9.864], ["Ni", 1.64, 4.333, 9.864], ["Ni", 1.64, 9.942, 9.864], ["Ni", 4.142, 14.877, 9.864], ["Ni", 4.142, 3.658, 9.864], ["Ni", 4.142, 9.268, 9.864], ["Si", 3.206, 16.143, 8.182], ["Si", 3.206, 4.924, 8.182], ["Si", 3.206, 10.534, 8.182], ["Si", 0.704, 14.286, 8.182], ["Si", 0.704, 3.067, 8.182], ["Si", 0.704, 8.677, 8.182], ["Ni", 4.058, 1.528, 8.182], ["Ni", 4.058, 7.137, 8.182], ["Ni", 4.058, 12.747, 8.182], ["Ni", 1.556, 0.854, 8.182], ["Ni", 1.556, 6.463, 8.182], ["Ni", 1.556, 12.073, 8.182], ["Si", 2.492, 2.119, 6.5], ["Si", 2.492, 7.729, 6.5], ["Si", 2.492, 13.338, 6.5], ["Si", 4.994, 0.262, 6.5], ["Si", 4.994, 5.872, 6.5], ["Si", 4.994, 11.481, 6.5], ["Ni", 1.64, 15.552, 6.5], ["Ni", 1.64, 4.333, 6.5], ["Ni", 1.64, 9.942, 6.5], ["Ni", 4.142, 14.877, 6.5], ["Ni", 4.142, 3.658, 6.5], ["Ni", 4.142, 9.268, 6.5], ["Ni", 1.491, 9.266, 27.597], ["Ni", 1.491, 14.875, 27.597], ["Ni", 1.491, 3.656, 27.597], ["Ni", 3.994, 9.94, 27.597], ["Ni", 3.994, 15.549, 27.597], ["Ni", 3.994, 4.33, 27.597], ["Si", 0.639, 5.869, 27.597], ["Si", 0.639, 11.479, 27.597], ["Si", 0.639, 0.26, 27.597], ["Si", 3.142, 7.726, 27.597], ["Si", 3.142, 13.336, 27.597], ["Si", 3.142, 2.117, 27.597], ["Ni", 4.078, 6.461, 29.279], ["Ni", 4.078, 12.07, 29.279], ["Ni", 4.078, 0.851, 29.279], ["Ni", 1.576, 7.135, 29.279], ["Ni", 1.576, 12.745, 29.279], ["Ni", 1.576, 1.526, 29.279], ["Si", 4.93, 8.674, 29.279], ["Si", 4.93, 14.284, 29.279], ["Si", 4.93, 3.065, 29.279], ["Si", 2.428, 10.531, 29.279], ["Si", 2.428, 16.141, 29.279], ["Si", 2.428, 4.922, 29.279], ["Ni", 1.491, 9.266, 30.961], ["Ni", 1.491, 14.875, 30.961], ["Ni", 1.491, 3.656, 30.961], ["Ni", 3.994, 9.94, 30.961], ["Ni", 3.994, 15.549, 30.961], ["Ni", 3.994, 4.33, 30.961], ["Si", 0.639, 5.869, 30.961], ["Si", 0.639, 11.479, 30.961], ["Si", 0.639, 0.26, 30.961], ["Si", 3.142, 7.726, 30.961], ["Si", 3.142, 13.336, 30.961], ["Si", 3.142, 2.117, 30.961], ["C", 2.221, 8.201, 18.543], ["C", 4.715, 8.219, 18.505], ["C", 0.948, 6.121, 18.982], ["C", 3.439, 6.115, 18.733], ["C", 4.687, 3.989, 18.573], ["C", 2.177, 4.004, 18.737], ["C", 3.434, 1.901, 19.114], ["C", 0.919, 1.913, 18.817], ["C", 2.22, 16.636, 18.764], ["C", 4.701, 16.65, 18.49], ["C", 0.954, 14.511, 18.846], ["C", 3.472, 14.517, 18.648], ["C", 4.733, 12.4, 18.716], ["C", 2.207, 12.428, 18.421], ["C", 3.466, 10.314, 18.515], ["C", 0.971, 10.306, 18.502], ["C", 2.231, 6.807, 18.717], ["C", 4.709, 6.779, 18.423], ["C", 0.969, 4.69, 18.652], ["C", 3.457, 4.696, 18.85], ["C", 4.722, 2.571, 18.765], ["C", 2.199, 2.558, 18.492], ["C", 3.421, 0.466, 18.816], ["C", 0.931, 0.478, 19.114], ["C", 2.185, 15.218, 18.572], ["C", 4.68, 15.203, 18.732], ["C", 0.937, 13.092, 18.731], ["C", 3.45, 13.086, 18.98], ["C", 4.722, 11.006, 18.543], ["C", 2.212, 10.988, 18.504], ["C", 3.473, 8.901, 18.503], ["C", 0.964, 8.893, 18.516], ["Ni", 1.657, 15.215, 16.316], ["Ni", 1.563, 4.624, 16.23], ["Ni", 4.065, 14.584, 16.236], ["Ni", 4.159, 3.993, 16.311], ["Si", 2.484, 2.482, 16.491], ["Si", 2.422, 13.006, 16.398], ["Si", 4.986, 16.728, 16.491], ["Si", 4.924, 6.202, 16.398], ["Ni", 4.023, 1.511, 15.048], ["Ni", 4.012, 12.279, 14.977], ["Ni", 4.076, 7.631, 14.806], ["Ni", 1.52, 0.87, 15.047], ["Ni", 1.574, 11.581, 14.805], ["Ni", 1.51, 6.932, 14.978], ["Si", 3.179, 16.161, 14.941], ["Si", 3.322, 10.052, 14.831], ["Si", 3.147, 5.398, 14.898], ["Si", 0.644, 13.815, 14.899], ["Si", 0.821, 9.159, 14.829], ["Si", 0.677, 3.047, 14.939], ["Ni", 1.608, 15.4, 13.373], ["Ni", 1.66, 9.953, 12.874], ["Ni", 1.621, 4.374, 13.26], ["Ni", 4.123, 14.835, 13.261], ["Ni", 4.162, 9.258, 12.875], ["Ni", 4.11, 3.812, 13.374], ["Si", 2.503, 2.146, 13.31], ["Si", 2.552, 13.166, 13.312], ["Si", 2.459, 7.808, 13.142], ["Si", -0.001, 0.235, 13.31], ["Si", 4.961, 11.402, 13.142], ["Si", 0.052, 6.045, 13.313], ["Ni", 4.046, 1.502, 11.594], ["Ni", 4.053, 12.794, 11.53], ["Ni", 4.038, 7.093, 11.52], ["Ni", 1.544, 0.88, 11.595], ["Ni", 1.536, 12.118, 11.52], ["Ni", 1.552, 6.417, 11.529], ["Si", 3.157, 16.103, 11.614], ["Si", 3.228, 10.65, 11.409], ["Si", 3.216, 4.897, 11.574], ["Si", 0.713, 14.313, 11.573], ["Si", 0.725, 8.561, 11.408], ["Si", 0.654, 3.107, 11.613], ["Ni", 1.531, 3.842, 21.295], ["Ni", 1.483, 14.712, 21.158], ["Ni", 3.984, 4.494, 21.156], ["Ni", 4.034, 15.363, 21.299], ["Si", 0.663, 0.079, 21.051], ["Si", 0.692, 5.985, 21.011], ["Si", 3.166, 2.298, 21.052], ["Si", 3.195, 13.221, 21.009], ["Ni", 4.112, 0.855, 22.573], ["Ni", 4.142, 6.865, 22.448], ["Ni", 4.054, 11.643, 22.558], ["Ni", 1.61, 1.522, 22.572], ["Ni", 1.552, 7.561, 22.558], ["Ni", 1.641, 12.339, 22.446], ["Si", 4.932, 3.045, 22.582], ["Si", 4.802, 9.101, 22.545], ["Si", -0.003, 13.84, 22.569], ["Si", 2.498, 5.362, 22.57], ["Si", 2.298, 10.104, 22.546], ["Si", 2.429, 16.161, 22.583], ["Ni", 1.518, 3.817, 24.131], ["Ni", 1.458, 9.25, 24.48], ["Ni", 1.512, 14.806, 24.239], ["Ni", 4.014, 4.399, 24.239], ["Ni", 3.96, 9.955, 24.479], ["Ni", 4.02, 15.387, 24.129], ["Si", 0.644, 0.19, 24.232], ["Si", 0.593, 6.057, 24.143], ["Si", 0.656, 11.413, 24.255], ["Si", 3.146, 2.188, 24.232], ["Si", 3.158, 7.793, 24.255], ["Si", 3.094, 13.148, 24.142], ["Ni", 4.089, 0.874, 25.894], ["Ni", 4.083, 6.446, 25.918], ["Ni", 4.091, 12.085, 25.934], ["Ni", 1.587, 1.503, 25.895], ["Ni", 1.589, 7.12, 25.934], ["Ni", 1.581, 12.759, 25.919], ["Si", 4.984, 3.111, 25.871], ["Si", 4.902, 8.604, 26.006], ["Si", 4.914, 14.274, 25.901], ["Si", 2.413, 4.931, 25.902], ["Si", 2.401, 10.601, 26.007], ["Si", 2.483, 16.093, 25.872]]}, "run_times": ["r²SCAN+rVV10 relaxation of a bulk crystal, in our DFT code (8 atoms): 42 s on 16 vCPUs (AMD EPYC).", "r²SCAN+rVV10 relaxation of a bulk crystal, in our DFT code (4 atoms): 9 s on 8 vCPUs (AMD EPYC).", "r²SCAN+rVV10 relaxation of the bulk crystals on their common plane lattice, in our DFT code (8 atoms): 53 s on 16 vCPUs (AMD EPYC).", "search for the stack's forms with the learned potentials PET-MAD-XS and PET-MAD, 8 runs (192 to 202 atoms): 1,554 to 5,482 s each on 16 vCPUs (AMD EPYC, Intel Xeon).", "r²SCAN+rVV10 relaxation of the stack, in our DFT code, 4 runs (188 to 192 atoms): 668 to 2,303 s each on 32 vCPUs (AMD EPYC, Intel Xeon).", "r²SCAN+rVV10 single point of a strained bulk crystal, in our DFT code (8 atoms): 45 s on 16 vCPUs (AMD EPYC).", "r²SCAN+rVV10 relaxation of the stack, in our DFT code, which ended unfinished, 8 runs (188 to 200 atoms): 2,326 to 5,620 s each on 32 vCPUs (AMD EPYC, AMD EPYC 9755, Intel Xeon).", "r²SCAN+rVV10 relaxation of the stack, in our DFT code, 3 runs (192 to 200 atoms): 49 to 60 s each on one H100.", "r²SCAN+rVV10 relaxation of the stack, in our DFT code, which ended unfinished (190 atoms): 144 s on one H100.", "r²SCAN+rVV10 single point, in our DFT code, 2 runs (112 to 192 atoms): 58 to 84 s each on one H100.", "r²SCAN+rVV10 relaxation of one of the parted halves, in our DFT code (112 atoms): 49 s on one H100.", "rev-vdW-DF2 relaxation of a bulk crystal, in our DFT code (8 atoms): 25 s on 16 vCPUs (AMD EPYC).", "rev-vdW-DF2 single point, in our DFT code, 2 runs (112 to 192 atoms): 35 to 41 s each on one H100.", "vdW-DF-cx relaxation of a bulk crystal, in our DFT code (8 atoms): 29 s on 16 vCPUs (Intel Xeon 6975P-C).", "vdW-DF-cx single point, in our DFT code, 2 runs (112 to 192 atoms): 30 to 42 s each on one H100.", "r²SCAN+rVV10 relaxation of one of the parted halves, in our DFT code (84 atoms): 168 s on 16 vCPUs (Intel Xeon 6975P-C).", "r²SCAN+rVV10 single point, in our DFT code (84 atoms): 1,080 s on 16 vCPUs (Intel Xeon 6975P-C).", "rev-vdW-DF2 single point, in our DFT code (84 atoms): 934 s on 16 vCPUs (AMD EPYC 9755).", "vdW-DF-cx single point, in our DFT code (84 atoms): 700 s on 16 vCPUs (Intel Xeon 6975P-C).", "rev-vdW-DF2 single point of a strained bulk crystal, in our DFT code (8 atoms): 79 s on 16 vCPUs (Intel Xeon).", "vdW-DF-cx single point of a strained bulk crystal, in our DFT code (8 atoms): 82 s on 16 vCPUs (Intel Xeon).", "r²SCAN transmission in our DFT code (336 atoms): 178 s on one H100.", "PBEsol transmission in our DFT code (336 atoms): 112 s on one H100.", "LAK transmission in our DFT code (336 atoms): 155 s on one H100."]}